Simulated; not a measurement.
{"formula": "Mg3Ti9O20", "space_group": "P1", "property": "relaxed structure and formation energy", "method": {"name": "r²SCAN+U (U = 1.4 eV on Ti)", "program": "dft", "known_error": "On oxides and halides with a U in our tests, it missed measured formation enthalpies by 0.03 eV per atom and volumes by 1% on average. Its competing phases and elements may have used any of our builds. Put on one zero, their energies agreed within 0.13 meV per atom in nine of ten, but about one magnetic run in fifty ended in another state."}, "notes": ["A learned potential took the relaxation's first steps, and DFT finished it. No distortion of lower symmetry was looked for, except any that an order of spins or orbitals brings, so the crystal may be unstable against one.", "The hull is built from a list of measured and predicted phases of these elements, in the same method. Most of those were relaxed by a learned potential and then loosely by DFT, which in a few left the potential's cell as it was.", "The energies of the metals with a U, and of O₂, F₂ and Cl₂, each have a shift that is fitted to measured formation enthalpies.", "A label such as Mg1 counts that element's sites, in the structure's order.", "The formation energy is relative to hcp Mg, Ti's fitted energy and O₂'s fitted energy.", "In our tests on six oxides and oxyhalides of Ti or V with one d electron, the gap in r²SCAN with a U was 0.1 to 0.7 eV too narrow in three, but about 0.8 too wide in the three whose measured gaps are only 0.1 to 0.2 eV.", "r²SCAN+U can choose the wrong magnetic order, or give one to a crystal that really has none.", "A U can give moments to a compound with one d electron that really has none, as it does the metal SrVO₃, and VO₂, whose ions really pair.", "With a U, an order of the d orbitals can distort a crystal far more than it really does."], "caution": "Some of these results are doubtful; see the notes after them.", "structure": {"cell": {"a": 7.464, "b": 10.467, "c": 10.699, "alpha": 97.25, "beta": 105.42, "gamma": 109.82}, "sites": [["Mg", "1a", 0, 0, 0], ["Mg", "1a", 0.0007, 0.4993, 0.9992], ["Mg", "1a", 0.4435, 0.3324, 0.5002], ["Mg", "1a", 0.4464, 0.8339, 0.5004], ["Mg", "1a", 0.5001, 0.2495, 0.0013], ["Mg", "1a", 0.502, 0.7504, 0.0006], ["Ti", "1a", 0.0738, 0.2095, 0.8181], ["Ti", "1a", 0.0762, 0.7061, 0.8194], ["Ti", "1a", 0.1909, 0.0347, 0.3139], ["Ti", "1a", 0.1907, 0.5324, 0.314], ["Ti", "1a", 0.2556, 0.2972, 0.1835], ["Ti", "1a", 0.2569, 0.8005, 0.1849], ["Ti", "1a", 0.3756, 0.6269, 0.6867], ["Ti", "1a", 0.3783, 0.1263, 0.6864], ["Ti", "1a", 0.5697, 0.4558, 0.8144], ["Ti", "1a", 0.5749, 0.958, 0.8182], ["Ti", "1a", 0.6856, 0.7823, 0.3123], ["Ti", "1a", 0.6867, 0.285, 0.3163], ["Ti", "1a", 0.7551, 0.0503, 0.1828], ["Ti", "1a", 0.7576, 0.5464, 0.1807], ["Ti", "1a", 0.8704, 0.3765, 0.6842], ["Ti", "1a", 0.8737, 0.8768, 0.6881], ["Ti", "1a", 0.9443, 0.0793, 0.5003], ["Ti", "1a", 0.9494, 0.5853, 0.5002], ["O", "1a", 0.0068, 0.8526, 0.862], ["O", "1a", 0.008, 0.3519, 0.8653], ["O", "1a", 0.0335, 0.1341, 0.1865], ["O", "1a", 0.0362, 0.6366, 0.1852], ["O", "1a", 0.0966, 0.0381, 0.684], ["O", "1a", 0.1014, 0.5479, 0.6836], ["O", "1a", 0.1425, 0.9217, 0.1361], ["O", "1a", 0.1444, 0.4226, 0.1375], ["O", "1a", 0.2068, 0.6889, 0.9975], ["O", "1a", 0.2091, 0.1892, 0.0027], ["O", "1a", 0.2311, 0.1392, 0.4998], ["O", "1a", 0.2405, 0.6451, 0.5007], ["O", "1a", 0.2995, 0.409, 0.3633], ["O", "1a", 0.3056, 0.9108, 0.3617], ["O", "1a", 0.3488, 0.7932, 0.8132], ["O", "1a", 0.3496, 0.2922, 0.8162], ["O", "1a", 0.403, 0.1967, 0.3157], ["O", "1a", 0.4124, 0.6981, 0.314], ["O", "1a", 0.4364, 0.4777, 0.638], ["O", "1a", 0.4448, 0.9802, 0.6381], ["O", "1a", 0.5065, 0.6039, 0.8635], ["O", "1a", 0.507, 0.1038, 0.8638], ["O", "1a", 0.5343, 0.8821, 0.1861], ["O", "1a", 0.5365, 0.3869, 0.1892], ["O", "1a", 0.5868, 0.2887, 0.684], ["O", "1a", 0.5991, 0.7918, 0.6875], ["O", "1a", 0.6438, 0.1699, 0.1354], ["O", "1a", 0.6445, 0.6713, 0.1384], ["O", "1a", 0.7074, 0.9381, 0.999], ["O", "1a", 0.7088, 0.4402, 0.002], ["O", "1a", 0.7372, 0.4045, 0.5003], ["O", "1a", 0.7403, 0.892, 0.5004], ["O", "1a", 0.8048, 0.1548, 0.3649], ["O", "1a", 0.8063, 0.6622, 0.3662], ["O", "1a", 0.8465, 0.5417, 0.8122], ["O", "1a", 0.8496, 0.0398, 0.8135], ["O", "1a", 0.9116, 0.9459, 0.3164], ["O", "1a", 0.9189, 0.4567, 0.3168], ["O", "1a", 0.9384, 0.7285, 0.6341], ["O", "1a", 0.9427, 0.2235, 0.636]], "relaxed_in": "r²SCAN+U (U = 1.4 eV on Ti)", "before_relaxation": {"source": "a calculated one from the Materials Project", "space_group": "Cm", "cell": {"a": 7.532, "b": 20.004, "c": 5.215, "beta": 111.13}, "sites": [["Mg", "2a", 0, 0, 0], ["Mg", "4b", 0.194, 0.2508, 0.7798], ["Ti", "2a", 0.4987, 0, 0.9982], ["Ti", "4b", 0.0262, 0.3406, 0.1138], ["Ti", "4b", 0.0294, 0.1577, 0.1199], ["Ti", "4b", 0.1607, 0.0934, 0.6556], ["Ti", "4b", 0.1658, 0.4064, 0.6603], ["O", "2a", 0.216, 0, 0.8394], ["O", "2a", 0.701, 0, 0.8347], ["O", "4b", 0.0709, 0.4344, 0.2901], ["O", "4b", 0.0733, 0.0684, 0.2969], ["O", "4b", 0.1177, 0.1821, 0.4811], ["O", "4b", 0.1191, 0.3195, 0.4781], ["O", "4b", 0.2517, 0.1567, 0.0143], ["O", "4b", 0.2519, 0.3442, 0.0104], ["O", "4b", 0.4394, 0.0914, 0.7656], ["O", "4b", 0.4398, 0.4093, 0.7616], ["O", "4b", 0.4858, 0.2496, 0.9479]]}}, "values": {"formation_energy_eV_per_atom": -3.26, "energy_above_hull_meV_per_atom": 0, "band_gap_eV": 0.3, "gap_is_direct": false, "least_direct_gap_eV": 0.36, "density_g_per_cm3": 3.72, "volume_Å3_per_atom": 11.5, "magnetic_order": "ferrimagnetic", "kind_of_order_is_decided_in_this_method": false, "net_moment_μB_per_formula_unit": 1.0, "dimensions_of_bonding": 3, "is_polar": true, "nearest_neighbours_Å": {"Ti–O": 1.78, "Mg–O": 1.99}, "neighbours": {"Mg1, Mg2, Mg3, Mg4, Mg5 and Mg6": "6 O at 1.99 to 2.21 Å", "Ti1, Ti2, Ti3, Ti4, Ti5, Ti6, Ti7, Ti8, Ti9, Ti10, Ti11, Ti13, Ti14 and Ti16": "6 O at 1.78 to 2.24 Å", "Ti12, Ti15, Ti17 and Ti18": "6 O at 1.91 to 2.17 Å", "O1, O7, O8, O13, O14, O19, O20, O21, O22 and O28": "2 Ti at 1.81 to 2.00 Å and 1 Mg at 1.99 to 2.02 Å", "O2 and O27": "2 Ti (1 at 1.78 and 1 at 2.03 Å) and 1 Mg at 1.99 to 2.00 Å", "O3, O11, O15, O17, O23, O24, O25, O26, O35 and O36": "3 Ti at 1.88 to 2.18 Å and 1 Mg at 2.10 to 2.21 Å", "O4, O16 and O18": "3 Ti (2 at 1.93 to 1.95 and 1 at 2.18 to 2.19 Å) and 1 Mg at 2.18 to 2.20 Å", "O5, O6, O37 and O38": "4 Ti at 1.92 to 2.24 Å", "O9, O10, O29 and O30": "2 Ti at 1.96 to 2.06 Å and 2 Mg at 2.05 to 2.07 Å", "O12, O31 and O32": "3 Ti at 2.01 to 2.06 Å and 1 Mg at 2.05 to 2.07 Å", "O33, O34, O39 and O40": "3 Ti at 1.84 to 2.06 Å"}, "shortest_distances_of_other_pairs_Å": {"Ti–Ti": 2.91, "Mg–Ti": 3.08, "Mg–Mg": 3.75}, "lowest_mixture_of_other_formulas": [{"formula": "MgTi2O5", "space_group": "Cmcm", "share_of_atoms": 0.667, "formation_energy_eV_per_atom": -3.271, "structure_is_from": "the Materials Project"}, {"formula": "MgTi11O20", "space_group": "Cm", "share_of_atoms": 0.333, "formation_energy_eV_per_atom": -3.236, "structure_is_from": "the Materials Project"}], "energy_above_that_mixture_meV_per_atom": 0}, "notes_on_the_results": {"notes": ["As its structure relaxed, its spins took another pattern, or gathered on other atoms, than in any order that was first compared. In most such crystals with a gap, another of our runs found a state with parallel spins that lay nearly as low, or lower. So its lead over parallel spins may not measure their coupling, and the kind of order isn't decided.", "The crystal's relaxation began in space group Cm with 32 atoms in the primitive cell, and didn't keep that symmetry.", "Through their 6 O, Mg1, Mg2, Mg5 and Mg6 each share edges with 6 Ti, and corners with 2 Mg (Mg–O–Mg 132°) and 2 Ti. Through their 6 O, Mg3 and Mg4 each share edges with 6 Ti, and corners with 4 Ti. Through its 6 O, each Ti shares edges with 0 to 3 Mg and 3 to 6 Ti, and corners with 0 to 2 Mg and 2 to 4 Ti (Ti–O–Ti 127 to 154°).", "Another structure of this formula, one from the Materials Project in space group Cm, lies 1 meV per atom above the crystal, which counts as a tie, and has nearly the same volume.", "Against the structure on which the magnetic orders were first compared, the lowest one's relaxation shifts atoms by up to 0.10 Å.", "Occupations of the d shells' natural orbitals, out of 1 for each spin, with U = 1.4 eV on Ti: Ti17, majority 0.89, 0.23, 0.19, 0.16, 0.11 and minority 0.21, 0.19, 0.14, 0.10, 0.08; Ti18, majority 0.91, 0.22, 0.20, 0.15, 0.11 and minority 0.20, 0.19, 0.14, 0.10, 0.08; Ti13, majority 0.29, 0.27, 0.26, 0.19, 0.16 and minority 0.29, 0.26, 0.19, 0.16, 0.13; Ti14, 0.29, 0.28, 0.19, 0.17, 0.15 in both spins. Other sites are left out.", "The electrons with a U may settle in several states, and this is the lowest that a search found in this cell. The orbitals with a U have less symmetry than the starting structure, and the atoms were free to follow.", "The band gap runs from the top of the valence bands at the zone-boundary point k = (0.5, 0, 0) in the majority spin to the bottom of the conduction bands at the zone-boundary point k = (0.5, 0, 0) in the other. The least direct gap within one spin lies at the zone-boundary point k = (0.5, −0.5, 0). Here k is in the reciprocal axes of the conventional cell."]}, "run_times": {"relaxation_and_ground_state": ["The learned potential PET-MAD, first guess at the structure, which DFT may not use (32 atoms): 17 s on 4 vCPUs (AMD EPYC).", "r²SCAN+U single point, 30 runs: from 18 s (32 atoms, 80 k-points, light settings) to 7.4 min (64 atoms, 160 k-points, spin-polarised) on 16 vCPUs (AMD EPYC), summing to 37 min.", "r²SCAN+U single point (128 atoms, 80 k-points, spin-polarised): 6.7 min on 32 vCPUs (AMD EPYC).", "r²SCAN+U search for the lowest filling of the orbitals, 2 runs (32 atoms, 9 k-points, spin-polarised, light settings): 53 s to 2.6 min each on 4 vCPUs (AMD EPYC).", "r²SCAN+U search for the lowest filling of the orbitals (64 atoms, 4 k-points, spin-polarised, light settings): 46 s on 16 vCPUs (AMD EPYC).", "r²SCAN+U relaxation, 3 runs (spin-polarised): from 2.3 min (32 atoms, 108 k-points, 7 steps) to 23 min (64 atoms, 60 k-points, 19 steps) on 16 vCPUs (AMD EPYC), summing to 29 min.", "r²SCAN+U single point (128 atoms, 24 k-points, spin-polarised, light settings): 32 min on 16 vCPUs (AMD EPYC).", "r²SCAN+U single point, 2 runs (32 atoms, 36 k-points, spin-polarised): 26 s each on 16 vCPUs (AMD EPYC).", "r²SCAN+U relaxation (32 atoms, 108 k-points, spin-polarised, 10 steps): 2.5 min on 16 vCPUs (AMD EPYC).", "r²SCAN+U single point with band energies, 3 runs (64 atoms, 160 k-points, spin-polarised): from 6.6 min (bands at 15 k-points) to 12 min (bands at 144 k-points) on 16 vCPUs (AMD EPYC), summing to 27 min.", "Together these used 38 vCPU-hours."]}}